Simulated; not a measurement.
{"formula": "Na2Ti3O7", "space_group": "P2_1/m", "property": "relaxed structure and ground state", "method": {"name": "LAK", "program": "VASP 6.6.1", "in_general": "The crystal is relaxed with density functional theory in VASP, a plane-wave PAW code, using LAK, a meta-GGA functional, with spin. DFT starts from a learned potential's guess (PET-MAD or PET-OMat) where that lies near the starting structure, and from the starting structure too where the guess goes far. A few collinear magnetic orders are tried wherever a moment survives, and the relaxation keeps the starting symmetry unless such an order lowers it. All this is at 0 K, for perfectly ordered crystals, without zero-point energy, spin–orbit coupling, a Hubbard U or long-range dispersion forces. VASP gives the energies, forces and stresses, and our own optimiser moves the atoms and the cell, with the stress corrected for the finite cutoff."}, "structure": {"cell": {"a": 8.588, "b": 3.792, "c": 9.21, "beta": 102.07}, "sites": [["Na", "2e", -0.0002, 0.25, 0.1549], ["Na", "2e", 0.1842, 0.25, 0.6019], ["Ti", "2e", 0.5316, 0.25, 0.2802], ["Ti", "2e", 0.6495, 0.25, 0.9857], ["Ti", "2e", 0.7514, 0.25, 0.6743], ["O", "2e", 0.3046, 0.25, 0.3173], ["O", "2e", 0.4154, 0.25, 0.0444], ["O", "2e", 0.5146, 0.25, 0.7526], ["O", "2e", 0.6557, 0.25, 0.4607], ["O", "2e", 0.7209, 0.25, 0.1879], ["O", "2e", 0.8267, 0.25, 0.9103], ["O", "2e", 0.948, 0.25, 0.6605]], "relaxed_in": "LAK", "starting_structure": "a measured one from the Crystallography Open Database", "before_relaxation": {"space_group": "P2_1/m", "cell": {"a": 8.571, "b": 3.804, "c": 9.135, "beta": 101.57}, "sites": [["Na", "2e", 0.008, 0.25, 0.154], ["Na", "2e", 0.182, 0.25, 0.595], ["Ti", "2e", 0.5278, 0.25, 0.2806], ["Ti", "2e", 0.642, 0.25, 0.9811], ["Ti", "2e", 0.7467, 0.25, 0.673], ["O", "2e", 0.291, 0.25, 0.313], ["O", "2e", 0.405, 0.25, 0.031], ["O", "2e", 0.497, 0.25, 0.745], ["O", "2e", 0.64, 0.25, 0.473], ["O", "2e", 0.721, 0.25, 0.195], ["O", "2e", 0.814, 0.25, 0.885], ["O", "2e", 0.938, 0.25, 0.645]]}}, "values": {"volume_Å3_per_atom": 12.22, "density_g_per_cm3": 3.42, "formation_energy_eV_per_atom": -3.052, "band_gap_eV": 3.62, "least_direct_gap_eV": 3.65, "magnetic_order": "none"}, "measured": ["Measured at an unlisted temperature: a = 8.571 Å, b = 3.804 Å, c = 9.135 Å and β = 101.57° (Andersson and Wadsley, Acta Crystallographica 14, 1245, 1961; COD 2310331). The relaxed volume is 0.5% larger. In the measured cell, the relaxed fractional coordinates put every atom within 0.24 Å of its measured place. One Ti atom's 5 nearest O in the measured crystal lie at a mean of 1.87 Å, and in the relaxed one the same atoms lie at a mean of 1.95 Å. Either the calculation or the measurement may be at fault, since published coordinates are often much less sure than the cell."], "notes_on_the_results": {"notes": ["Relaxed Na₂Ti₃O₇: space group P2_1/m, 24 atoms in the primitive cell, 12.22 Å³ per atom, 3.42 g/cm³", "Neighbours: Na1 has 7 O at 2.43 to 2.73 Å. Na2 has 9 O (1 at 2.21 and 8 at 2.48 to 3.09 Å) and 2 Ti at 3.10 Å. Ti1 and Ti2 have 6 O at 1.78 to 2.22 Å [TiO₆ octahedron, uneven bonds, angles 78 to 105°]. Ti3 has 6 O (1 at 1.72 and 5 at 1.96 to 2.30 Å) [TiO₆ octahedron, uneven bonds, angles 75 to 105°]. O1 has 3 Ti (2 at 1.96 and 1 at 2.05 Å) and 1 Na at 2.73 Å. O2 has 4 Ti (2 at 1.98 and 2 at 2.19 Å). O3 has 4 Ti (2 at 1.95, 1 at 2.22 and 1 at 2.30 Å, the nearest two 154° apart) and 1 Na at 2.89 Å. O4 has 2 Ti at 1.78 and 1.97 Å (168° apart) and 2 Na at 2.48 Å. O5 has 2 Ti at 1.83 and 1.99 Å (108° apart) and 3 Na (1 at 2.48 and 2 at 2.71 Å). O6 has 2 Ti at 1.80 and 2.13 Å (107° apart) and 3 Na (1 at 2.43 and 2 at 2.56 Å). O7 has 1 Ti at 1.72 Å and 5 Na (1 at 2.21, 2 at 2.52 and 2 at 3.09 Å). The shortest Na–Ti distance is 3.04 Å, Ti–Ti 3.09 Å and Na–Na 3.43 Å.", "DFT ends in this structure both from the starting structure and from a learned potential's guess.", "Formation energy: −3.052 eV per atom, from bcc Na (space group Im-3m), ω-Ti (space group P6/mmm, ferrimagnetic in LAK, unlike the real metal; LAK puts this form 16 meV per atom lower than hcp Ti) and O₂ molecules.", "Magnetism: no moments survive from a start with parallel spins.", "Band gap (LAK): 3.62 eV, indirect, from a point near k = (0.49, 0.4, −0.5) to the zone-boundary point k = (0, 0, 0.5). The least direct gap is 3.65 eV, at Γ. Here k is in the reciprocal axes of the conventional cell."]}, "run_times": {"this_calculation": ["The learned potential PET-MAD, first guess at the structure, which DFT may not use (24 atoms): 17 s on 4 vCPUs (Intel Xeon).", "VASP, LAK single point, 2 runs (24 atoms, 16 k-points, spin-polarised, light settings): 11 to 12 min each on 4 vCPUs (AMD EPYC).", "VASP, LAK single point (24 atoms, 72 k-points): 5.4 min on 16 vCPUs (AMD EPYC).", "The learned potential PET-OMat, finite-difference Hessian to precondition DFT's relaxation, 2 runs (24 atoms): 14 s each on 4 vCPUs (AMD EPYC).", "VASP, LAK relaxation, 2 runs (24 atoms): 21 min (12 k-points, 16 steps) and 38 min (16 k-points, 12 steps) on 16 vCPUs (AMD EPYC).", "VASP, LAK single point with band energies (24 atoms, 36 k-points, bands at 145 k-points): 20 min on 16 vCPUs (AMD EPYC).", "Together these used 24 vCPU-hours."]}}